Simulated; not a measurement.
{"formula": "Ba2SrGa", "space_group": "Cmcm", "property": "plasma frequency and Fermi velocity", "method": {"name": "r²SCAN+rVV10", "program": "The DFT code and BoltzTraP2 26.3.1", "known_error": "In our tests on 28 metals, its plasma frequencies missed the measured ones by 13% in the median and were mostly too high, most of all in the magnets Fe and FeSn, at 1.7 and 2.6 times the measured."}, "notes": ["BoltzTraP2 interpolated the bands from 144 irreducible k-points. The sums over the Fermi surface are at 300 K, without spin–orbit coupling. The plasma frequency is Drude's, unscreened. All electrons are taken to have one mean free path λ, which isn't calculated. Correlations that make electrons heavier are left out.", "These are the figures of the magnetic order that is given, and can change much with that order."], "caution": "The crystal's structure or ground state is in some doubt; see the notes after the results.", "structure": {"cell": {"a": 4.385, "b": 15.247, "c": 11.01}, "sites": [["Ba", "8f", 0, 0.1435, 0.0719], ["Sr", "4c", 0, 0.4214, 0.25], ["Ga", "4c", 0, 0.7622, 0.25]], "relaxed_in": "r²SCAN+rVV10", "starting_structure": "a calculated one from the Alexandria database"}, "values": {"plasma_frequency_eV": 1.85, "rms_fermi_velocity_1e5_m_per_s": 3.09, "resistivity_times_mean_free_path_1e-16_ohm_m2": 47.5, "lowest_plasma_frequency_eV": 0.74, "highest_plasma_frequency_eV": 2.88, "resistivity_times_mean_free_path_along_best_axis_1e-16_ohm_m2": 21.2, "resistivity_times_mean_free_path_along_worst_axis_1e-16_ohm_m2": 204}, "ground_state": {"method": "r²SCAN+rVV10", "program": "dft", "energy_above_hull_meV_per_atom": 29, "magnetic_order": "antiferromagnetic"}, "notes_on_the_results": {"notes": ["The plasma frequency is 2.88 eV along a, 1.21 along c and 0.74 along b, with a root mean square of 1.85. On their own k-mesh, these sums have 0.63 states per eV and atom at the Fermi level.", "The resistivity times λ is 21.2 × 10⁻¹⁶ Ω m² along a, 90.0 along c and 204 along b, with a harmonic mean of 47.5.", "The remaining notes are on the crystal's structure and ground state.", "Only some starts reach its moments, and DFT often gives such a metal moments that the real one lacks, so this one's may not be real."]}, "run_times": {"this_property": ["r²SCAN+rVV10 single point with band energies, 5 runs (16 atoms, 144 k-points, spin-polarised): from 48 s (bands at 69 k-points) to 3.0 min (bands at 320 k-points) on 16 vCPUs, summing to 8.4 min.", "BoltzTraP2, band interpolation and Boltzmann transport, 3 runs (16 atoms, 22 bands): from 3 s (32 irreducible k-points) to 4 s (144 irreducible k-points) on 4 vCPUs (AMD EPYC), summing to 10 s.", "Together these used 2.3 vCPU-hours."]}}